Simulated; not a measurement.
{"step": "AlH2Br* → AlH2* + Br*", "face": "D0₂₃-ZrAl₃(110)", "about": "Part of a network of reactions for the thermal atomic layer deposition of ZrAl3 on itself. The slab was cut from the crystal at rev-vdW-DF2's lattice (a = 4.007, c = 17.296 Å), and is 8.6 Å thick, with its lowest 57% of atoms held and Al outermost. In rev-vdW-DF2 it had the lowest surface energy of 26 endings of 5 low-index faces that aren't polar, each in its smallest cell, at chemical potentials midway between those of the film's equilibria with its two neighbouring solids. In rev-vdW-DF2's tests of this slab with Cl, CO and an adatom, a finer k-mesh than the energies' moved an energy of adsorption by up to 0.03 eV (1.9%), a wider cell (where the site was the same) by 0.01 eV (0.7%), and more held layers by 0.05 eV (3.6%), where the percentages are of those energies' mean size. The film is taken to be this form of the crystal, though it may grow in another, or be amorphous.", "method": "Plane-wave PAW DFT in our DFT code. rev-vdW-DF2 made the structures and vibrations, from starts that learned potentials proposed, and r²SCAN+rVV10, optB88-vdW and RPBE are single points on those structures. optB88-vdW is close kin to rev-vdW-DF2, so their agreement shows little, and RPBE has no dispersion, so it binds large fragments too weakly. A star marks what is adsorbed. Each fragment is alone in its cell on a clean face, where a film that grows is crowded and rough. Energies are electronic, with no zero-point energy unless they say so. The slab is Al66Zr18, with its lowest 48 atoms held, in a cell of 1.47 nm² by 25 Å, with a dipole correction. Its k-mesh is 2×2 shifted for structures and 3×3 shifted for energies, which are extrapolated from a Gaussian smearing of 0.2 eV. Each energy had a search for lower electronic states. rev-vdW-DF2's also tested for a magnet, and the other methods have spin only where it found one. Wavenumbers are with the slab held still, so by the reduced mass the stretch of a bond to one of its atoms is too low, by up to about half where that atom is much the lighter. Reactants and products are each at their lowest found, and apart, from runs that aren't among those timed here. Free molecules and solids were relaxed in rev-vdW-DF2 too, in cells and meshes of their own, and each method has one cutoff for them and the slab. Atoms count as bonded within 1.22 times the sum of their covalent radii plus 0.1 Å, and hollows of different stacking aren't told apart.", "search": "The learned potential PET-MAD began 18 scans and 40 guesses with the bonds half made, and refined the lowest, which it also tried at 24 other places. Another learned potential climbed from 32 copies of the lowest tops. DFT tried 3 of the lowest paths, and a lower one may exist. Moves between sites and conformers are taken to be faster than the step. One calculator jumped between all these structures, which is the likely cause of any warning on its trajectory's energy.", "known_errors": ["Against 15 barriers of small molecules on Ru, Rh, Ir and NiAl, derived from measurements (three are those of functionals that match molecular beams, one of them RPBE), the mean absolute error was 0.41 eV (46% of the mean size) in rev-vdW-DF2, 0.50 (55%) in r²SCAN+rVV10, 0.35 (39%) in optB88-vdW and 0.16 (18%) in RPBE. On average rev-vdW-DF2 put the 7 from the gas 0.56 eV (77%) too low, the 5 splittings on the surface 0.29 eV (31%) too low and the 3 recombinations 0.28 eV (22%) too high. In rev-vdW-DF2, 29 differences between them of over 0.2 eV (0.87 on average) were 58% off, and 86% had the right sign. So rev-vdW-DF2 missed our pass mark (0.2 eV and 25%, with differences under 50% off and 85% right in sign). RPBE met it. Trends between faces are barely tested. No measured case had a halogen, a precursor or a large ligand, or was on Mo or a silicide.", "In all 26 whole reactions that were checked against tabulated enthalpies (of metal halides, carbonyls and RuO₄), all four methods put the way from the gaseous precursor to the film too far uphill, by a mean 1.6 to 1.9 eV a molecule (47% to 57% of the mean size). Their spread doesn't show this error, and how it's shared among the steps is unknown.", "A random 162 steps were searched again on PET-MAD alone, about three times as hard and from another seed. In rev-vdW-DF2 its top was over 0.1 eV lower (about 14% of a typical barrier) in 24, and that much higher in 11. Only 10 of the lower ones were converged saddles that lead to the products, and those were at most 0.5 eV lower.", "As a test of the program alone, VASP made r²SCAN+rVV10 single points on the same structures for 1099 steps of smaller fragments without spin. Its barriers differed from our DFT code's by a mean 0.004 eV (0.6% of their mean size), and by at most 0.03."], "outcome": "The top is a saddle that was converged on DFT's forces, with a negative curvature along its mode. DFT relaxations from its two sides gave the structures before and after it. Those could stop at 0.05 eV/Å, so either may be a shelf and no true minimum.", "top_above_the_reactants_eV": {"rev-vdW-DF2": 0.21, "r²SCAN+rVV10": 0.29, "optB88-vdW": 0.23, "RPBE": 0.28, "range": "0.08 eV, 32% of their mean size (0.08 eV without RPBE)"}, "top_above_the_free_molecule_eV": {"rev-vdW-DF2": -1.99, "r²SCAN+rVV10": -2.16, "optB88-vdW": -1.92, "RPBE": -1.44, "range": "0.72 eV, 38% of their mean size (0.24 eV without RPBE)", "signs": "agree"}, "reaction_energy_eV": {"rev-vdW-DF2": 0.09, "r²SCAN+rVV10": 0.15, "optB88-vdW": 0.12, "RPBE": 0.13, "range": "0.06 eV, 49% of their mean size (0.06 eV without RPBE)", "signs": "agree"}, "rates": {"about": "By transition-state theory, at kT/h over the highest in free energy of the top and the two sides, with no tunnelling, diffusion or count of equivalent paths. Where two fragments meet, a constant is per site, and is to be multiplied by both coverages. The adsorbate's atoms vibrate harmonically on a rigid slab, with imaginary modes and those under 50 cm⁻¹ raised to that, which understates the entropy of what is loosely bound.", "°C": [200, 300, 400], "forward": {"rev-vdW-DF2_zero_point_change_to_the_top_eV": -0.03, "rev-vdW-DF2_prefactor_over_the_top_at_300_°C_per_s": "4.1e+12", "log10_rate_constant_per_s": {"rev-vdW-DF2": [10.6, 11.0, 11.3], "r²SCAN+rVV10": [9.7, 10.3, 10.7], "optB88-vdW": [10.4, 10.8, 11.1], "RPBE": [9.8, 10.4, 10.7], "range": [0.9, 0.7, 0.6], "range_without_RPBE": [0.9, 0.7, 0.6]}}, "backward": {"rev-vdW-DF2_zero_point_change_to_the_top_eV": 0.01, "rev-vdW-DF2_prefactor_over_the_top_at_300_°C_per_s": "1.6e+12", "log10_rate_constant_per_s": {"rev-vdW-DF2": [10.8, 11.0, 11.2], "r²SCAN+rVV10": [10.6, 10.9, 11.1], "optB88-vdW": [10.9, 11.1, 11.3], "RPBE": [10.5, 10.8, 11.0], "range": [0.4, 0.3, 0.3], "range_without_RPBE": [0.3, 0.2, 0.2]}}, "from_the_gas": {"about": "Of an ideal gas that is trapped at every collision, and then either leaves or takes this step, on 15 sites a nm².", "collisions_per_site_and_s_at_10_Pa": [7700.0, 7000.0, 6500.0], "log10_chance_per_collision": {"rev-vdW-DF2": [0.0, 0.0, 0.0], "r²SCAN+rVV10": [0.0, 0.0, 0.0], "optB88-vdW": [0.0, 0.0, 0.0], "RPBE": [0.0, 0.0, 0.0], "range": [0.0, 0.0, 0.0], "range_without_RPBE": [0.0, 0.0, 0.0]}}}, "in_rev-vdW-DF2": {"apart": {"AlH2Br*": "Al to 2 Al and 1 Zr; H to 1 Al (×2)", "AlH2*": "Al to 3 Al and 1 Zr; H to 1 Al", "Br*": "Br to 2 Al"}, "along_the_path": {"before": {"eV_against_the_top_on_the_structures_mesh": -0.06, "parting_Al1–Br2_Å": 2.56, "bonded": "Al to 3 Al and 1 Zr; Br to 1 Al; H to 1 Al"}, "top": {"eV_against_the_top_on_the_structures_mesh": 0.0, "parting_Al1–Br2_Å": 2.94, "bonded": "Al to 3 Al and 1 Zr; Br to 1 Al; H to 1 Al"}, "after": {"eV_against_the_top_on_the_structures_mesh": -0.11, "parting_Al1–Br2_Å": 3.73, "bonded": "Al to 3 Al and 1 Zr; Br to 2 Al; H to 1 Al"}}, "at_the_top": {"bonds_to_the_slab_Å": {"Al1–Al(s)": [2.68, 2.92, 3.04], "Al1–Zr(s)": [2.82], "Br2–Al(s)": [2.48], "H3–Al(s)": [1.75]}, "own_bonds_Å": {"Al1–Br2": 2.94, "Al1–H3": 1.79, "Al1–H4": 1.59}, "bader_charge_e": -1.19, "bader_charges_e": {"Al1": 1.14, "Br2": -0.78, "H3": -0.86, "H4": -0.69}, "work_function_eV": {"clean": 4.21, "with_it": 4.52}, "d_band_centre_of_the_bonded_atoms_when_clean_eV": 1.24, "largest_move_of_a_slab_atom_Å": 0.17, "wavenumbers_cm-1": "49i 46 104 151 196 236 424 454 549 1148 1276 1836", "structure_Å": "Al1 0.00 0.00 1.28; Br2 0.00 -2.76 2.28; H3 -1.77 0.15 1.50; H4 0.55 0.57 2.66; Zr(s) 0.47 -0.03 -1.50; Al(s) 1.00 -2.44 0.04; Al(s) -2.21 0.48 -0.16; Al(s) -0.12 2.57 -0.33"}}, "notes": ["No barrier was sought between the gas and its adsorbed state."], "run_times": ["a search for a fragment's poses with the learned potential PET-MAD (88 atoms): 297 s on 16 vCPUs (Intel Xeon).", "a search for a step's saddles with the learned potential PET-MAD (88 atoms): 765 s on 16 vCPUs (Intel Xeon).", "rev-vdW-DF2 search for a saddle and its ends in our DFT code, with the learned potential PET-MAD choosing the steps (88 atoms): 1,123 s on 16 vCPUs (Intel Xeon).", "rev-vdW-DF2 relaxation of a slab in our DFT code (84 atoms): 34 s on 16 vCPUs (Intel Xeon).", "rev-vdW-DF2 single point on a slab in our DFT code, with a search for lower electronic states, 3 runs (84 to 88 atoms): 63 to 656 s each on 16 vCPUs (AMD EPYC, Intel Xeon).", "r²SCAN+rVV10 single point on a slab in our DFT code, with a search for lower electronic states, 2 runs (84 to 88 atoms): 99 to 165 s each on 16 vCPUs (AMD EPYC, Intel Xeon).", "optB88-vdW single point on a slab in our DFT code, with a search for lower electronic states, 2 runs (84 to 88 atoms): 56 to 73 s each on 16 vCPUs (AMD EPYC, Intel Xeon).", "RPBE single point on a slab in our DFT code, with a search for lower electronic states, 2 runs (84 to 88 atoms): 24 to 31 s each on 16 vCPUs (AMD EPYC).", "searches for saddles and their ends with a learned potential, and not DFT (88 atoms): 24 s on one shared H100.", "rev-vdW-DF2 force constants of an adsorbate by finite differences in our DFT code (88 atoms): 222 s on 16 vCPUs (AMD EPYC)."]}